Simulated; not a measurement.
{"material": "Co(0001) on ZrO₂(110) (polar orthorhombic hafnia structure)", "family": "metal films on oxides and halides", "design": {"metal": "Co(0001)", "substrate": "o-ZrO2(110)"}, "interface": "Co(0001) on ZrO₂(110) (polar orthorhombic hafnia structure)", "metal_structure": "hcp", "model": "A clean film on a clean face, at 0 K. It is strained to a common cell with at least six of its atoms to a layer, and never to a smaller one or a multiple of that, even where the two lattices match, so it usually meets the face at many different sites. The work of adhesion is the work to part them, or twice the metal's surface energy if that is less. The contact angle follows from it by the Young–Dupré equation.", "method": "r²SCAN+rVV10 with PAW at 450 eV, in the DFT code. The learned potential PET-MAD searched for the face's reconstruction and the film's placing, and DFT relaxed the lowest that it found, with the ceramic's lower half held and the film's outer layers rigid. There is no dipole correction. Each material's crystal and surface energy, and an insulator's band edges, were calculated once beforehand, and aren't among this design's timed runs.", "check_against_measurements": {"summary": "The work of adhesion was compared with published wetting, mostly read at second hand (Harding 1970, Ogino 1973, Li 1992, Gladkikh 2015, and others). Nearly all is of liquid drops, whose works were divided by 0.78, the median ratio of the liquids' measured tensions to the calculated surface energies. On 46 pairs, changes were 0.73 J/m² off, against 0.84 for predicting none, but changes of substrate alone were no better than predicting none, and Fe, Co and Ni on silica came out about 1 J/m² too low. So the least change is supported only for a change of metal. A single contact angle, fitted to all pairs, does better, at 0.60. Pairs that reacted in the laboratory were left out, though some are allowed here, such as Ti on MgO. The angle was not scored, and the height and the barrier are unchecked. Three pairs that were found later, on Y₂O₃ and BaTiO₃, were missed by 0.4 to 0.6 J/m², and leave those figures nearly as they are. Only 16 of the listed crystals were compared, so the rest are unchecked, as are films of Sb, Bi and compounds.", "properties": {"work of adhesion": {"bar": "missed, with an error in a change of 0.73 J/m² where at most 0.45 was allowed, and 73% of signs right where 80% were needed", "least_change_taken_as_resolved": "0.8 J/m²"}}, "failed": {"a work of adhesion's change between two substrates": "an error in a change of 0.68 J/m², against a bar of 0.45 and 0.60 for predicting no change"}}, "warnings": ["The pair was screened for reactions by a potential with no spin, which can miss this metal's."], "work_of_adhesion_J_per_m2": 1.68, "work_to_part_J_per_m2": 1.68, "work_to_part_before_sides_relax_J_per_m2": 2.32, "work_to_part_by_PET_MAD_J_per_m2": 1.85, "given_back_as_sides_relax_J_per_m2": {"film": 0.28, "ceramic": 0.36}, "contact_angle_degrees": 110, "metal_surface_energy_J_per_m2": 2.55, "ceramic_surface_energy_mean_of_both_faces_J_per_m2": 1.87, "first_layer_above_highest_ceramic_atom_angstrom": 1.86, "first_layer_to_nearest_ceramic_atom": {"Co–O": {"least_angstrom": 1.89, "mean_angstrom": 2.55, "film_atoms": 14, "film_atoms_near_the_least": 7, "near_means_within_angstrom": 0.35}, "Co–Zr": {"least_angstrom": 2.58, "mean_angstrom": 3.03, "film_atoms": 14, "film_atoms_near_the_least": 4, "near_means_within_angstrom": 0.35}}, "in_the_top_angstrom_of_a_cell_of_the_bare_face": "4 O and 2 Zr", "area_angstrom2": 74.3, "film_principal_strains": [0.056, -0.0444], "angle_as_laid_between_film_shortest_in_plane_bond_and_face_shortest_repeat_degrees": 0.0, "k_mesh": [5, 2, 1], "electron_barrier_with_HSE06_edges_eV": 2.2, "ceramic_HSE06_gap_on_its_mesh_eV": 5.52, "barrier_range_over_the_middle_atoms_eV": 0.45, "barrier_definition": "The bulk's HSE06 conduction edge, lined up on the electrostatic potential at the slab's middle atoms, less the slab's r²SCAN+rVV10 Fermi level. The range is the span of those atoms' line-ups. That span is between single sites of a thin, relaxed slab, and isn't the mean's error. In 173 test designs the innermost atoms alone moved the mean by at most about 0.25 eV.", "bulk_HSE06_and_r2SCAN_edges_seconds_on_16_CPUs": 137, "crystals": ["ZrO₂ is indexed in Pca21, with a = 5.271 Å, b = 5.061 Å, c = 5.084 Å, as DFT relaxed it. It started from the Materials Project's entry mp-556605, which PET-MAD relaxed first."], "structure_relaxed_by_PET_MAD": {"cell_angstrom": [[0.0, 5.084, 0.0], [-14.615, 0.0, 0.0], [0.0, 0.0, 28.247]], "elements": ["O", "O", "O", "O", "O", "O", "Zr", "Zr", "Zr", "Zr", "O", "O", "O", "O", "Zr", "Zr", "Zr", "Zr", "O", "O", "O", "O", "O", "O", "O", "O", "O", "O", "O", "O", "Zr", "Zr", "Zr", "Zr", "O", "O", "O", "O", "Zr", "Zr", "Zr", "Zr", "O", "O", "O", "O", "O", "O", "O", "O", "O", "O", "O", "O", "Zr", "Zr", "Zr", "Zr", "O", "O", "O", "O", "Zr", "Zr", "Zr", "Zr", "O", "O", "O", "O", "O", "O", "Co", "Co", "Co", "Co", "Co", "Co", "Co", "Co", "Co", "Co", "Co", "Co", "Co", "Co", "Co", "Co", "Co", "Co", "Co", "Co", "Co", "Co", "Co", "Co", "Co", "Co", "Co", "Co", "Co", "Co", "Co", "Co", "Co", "Co", "Co", "Co", "Co", "Co", "Co", "Co", "Co", "Co", "Co", "Co", "Co", "Co", "Co", "Co", "Co", "Co", "Co", "Co", "Co", "Co", "Co", "Co"], "positions_angstrom": [[-2.486, 1.207, 5.5], [-9.794, 1.207, 5.5], [-6.895, 3.432, 5.522], [-14.202, 3.432, 5.522], [-2.376, 3.839, 5.686], [-9.684, 3.839, 5.686], [-4.077, 0.016, 5.941], [-11.385, 0.016, 5.941], [-0.707, 5.009, 5.969], [-8.015, 5.009, 5.969], [-5.995, 0.846, 6.035], [-13.302, 0.846, 6.035], [-4.48, 3.279, 6.818], [-11.787, 3.279, 6.818], [-2.503, 2.534, 7.251], [-9.81, 2.534, 7.251], [-6.332, 2.565, 7.267], [-13.64, 2.565, 7.267], [-0.806, 1.271, 7.598], [-8.114, 1.271, 7.598], [-3.681, 0.742, 7.717], [-10.989, 0.742, 7.717], [-0.748, 3.832, 7.718], [-8.056, 3.832, 7.718], [-5.965, 1.264, 9.092], [-13.272, 1.264, 9.092], [-3.103, 3.255, 9.13], [-10.411, 3.255, 9.13], [-5.863, 3.813, 9.201], [-13.171, 3.813, 9.201], [-0.378, 0.022, 9.422], [-7.686, 0.022, 9.422], [-4.197, 5.067, 9.591], [-11.505, 5.067, 9.591], [-2.206, 0.711, 10.001], [-9.514, 0.711, 10.001], [-0.674, 3.254, 10.474], [-8.018, 3.267, 10.49], [-6.028, 2.539, 10.885], [-13.343, 2.543, 10.91], [-2.507, 2.556, 11.027], [-9.815, 2.524, 11.063], [-4.359, 1.266, 11.254], [-11.672, 1.252, 11.279], [-7.147, 0.728, 11.339], [-14.408, 0.736, 11.351], [-4.252, 3.799, 11.335], [-11.527, 3.798, 11.414], [-2.167, 1.294, 12.734], [-9.571, 1.244, 12.86], [-6.594, 3.22, 12.745], [-13.818, 3.34, 12.805], [-2.045, 3.833, 12.792], [-9.407, 3.784, 12.928], [-3.86, -0.004, 13.021], [-11.208, -0.038, 13.12], [-0.403, 5.093, 13.182], [-7.659, 5.0, 13.145], [-5.689, 0.633, 13.63], [-12.974, 0.748, 13.74], [-4.2, 3.234, 14.059], [-11.48, 3.374, 14.553], [-2.284, 2.537, 14.541], [-9.461, 2.49, 14.665], [-5.99, 2.421, 14.636], [-13.445, 2.533, 14.71], [-0.59, 1.305, 14.834], [-7.797, 1.179, 14.812], [-3.228, 0.644, 14.904], [-10.502, 0.7, 15.229], [-0.559, 3.811, 14.952], [-7.656, 3.682, 14.942], [-7.484, 3.664, 16.814], [-7.464, 6.138, 16.751], [-9.564, 4.97, 16.817], [-11.538, 3.641, 16.667], [-9.449, 7.45, 17.168], [-11.527, 6.251, 16.776], [-13.55, 5.113, 16.977], [-15.613, 3.976, 16.81], [-13.533, 7.638, 17.188], [-15.56, 6.503, 16.807], [-17.861, 5.564, 16.744], [-19.836, 4.312, 16.999], [-17.834, 8.053, 16.997], [-19.862, 6.92, 17.104], [-6.695, 4.788, 18.754], [-6.792, 7.315, 18.767], [-8.749, 6.049, 18.84], [-10.856, 4.994, 18.793], [-8.791, 3.681, 18.831], [-10.968, 7.607, 18.818], [-12.888, 6.33, 18.858], [-15.029, 5.346, 18.807], [-12.939, 3.943, 18.873], [-15.1, 7.915, 18.835], [-17.082, 6.736, 18.756], [-19.126, 5.635, 18.844], [-17.098, 4.276, 18.741], [-19.224, 8.262, 18.895], [-7.366, 3.402, 20.743], [-7.366, 5.945, 20.743], [-9.454, 4.855, 20.743], [-11.542, 3.766, 20.743], [-9.454, 7.397, 20.743], [-11.542, 6.308, 20.743], [-13.63, 5.218, 20.743], [-15.718, 4.129, 20.743], [-13.63, 7.76, 20.743], [-15.718, 6.671, 20.743], [-17.806, 5.581, 20.743], [-19.893, 4.492, 20.743], [-17.806, 8.124, 20.743], [-19.893, 7.034, 20.743], [-6.67, 4.613, 22.747], [-6.67, 7.155, 22.747], [-8.758, 6.066, 22.747], [-10.846, 4.976, 22.747], [-8.758, 3.524, 22.747], [-10.846, 7.518, 22.747], [-12.934, 6.429, 22.747], [-15.022, 5.339, 22.747], [-12.934, 3.887, 22.747], [-15.022, 7.882, 22.747], [-17.11, 6.792, 22.747], [-19.197, 5.702, 22.747], [-17.11, 4.25, 22.747], [-19.197, 8.245, 22.747]]}, "structure_relaxed_by_DFT": {"cell_angstrom": [[0.0, 5.084, 0.0], [-14.615, 0.0, 0.0], [0.0, 0.0, 28.247]], "elements": ["O", "O", "O", "O", "O", "O", "Zr", "Zr", "Zr", "Zr", "O", "O", "O", "O", "Zr", "Zr", "Zr", "Zr", "O", "O", "O", "O", "O", "O", "O", "O", "O", "O", "O", "O", "Zr", "Zr", "Zr", "Zr", "O", "O", "O", "O", "Zr", "Zr", "Zr", "Zr", "O", "O", "O", "O", "O", "O", "O", "O", "O", "O", "O", "O", "Zr", "Zr", "Zr", "Zr", "O", "O", "O", "O", "Zr", "Zr", "Zr", "Zr", "O", "O", "O", "O", "O", "O", "Co", "Co", "Co", "Co", "Co", "Co", "Co", "Co", "Co", "Co", "Co", "Co", "Co", "Co", "Co", "Co", "Co", "Co", "Co", "Co", "Co", "Co", "Co", "Co", "Co", "Co", "Co", "Co", "Co", "Co", "Co", "Co", "Co", "Co", "Co", "Co", "Co", "Co", "Co", "Co", "Co", "Co", "Co", "Co", "Co", "Co", "Co", "Co", "Co", "Co", "Co", "Co", "Co", "Co", "Co", "Co"], "positions_angstrom": [[-2.486, 1.207, 5.5], [-9.794, 1.207, 5.5], [-6.895, 3.432, 5.522], [-14.202, 3.432, 5.522], [-2.376, 3.839, 5.686], [-9.684, 3.839, 5.686], [-4.077, 0.016, 5.941], [-11.385, 0.016, 5.941], [-0.707, 5.009, 5.969], [-8.015, 5.009, 5.969], [-5.995, 0.846, 6.035], [-13.302, 0.846, 6.035], [-4.48, 3.279, 6.818], [-11.787, 3.279, 6.818], [-2.503, 2.534, 7.251], [-9.81, 2.534, 7.251], [-6.332, 2.565, 7.267], [-13.64, 2.565, 7.267], [-0.806, 1.271, 7.598], [-8.114, 1.271, 7.598], [-3.681, 0.742, 7.717], [-10.989, 0.742, 7.717], [-0.748, 3.832, 7.718], [-8.056, 3.832, 7.718], [-5.965, 1.264, 9.092], [-13.272, 1.264, 9.092], [-3.103, 3.255, 9.13], [-10.411, 3.255, 9.13], [-5.863, 3.813, 9.201], [-13.171, 3.813, 9.201], [-0.378, 0.022, 9.422], [-7.686, 0.022, 9.422], [-4.197, 5.067, 9.591], [-11.505, 5.067, 9.591], [-2.206, 0.711, 10.001], [-9.514, 0.711, 10.001], [-0.678, 3.247, 10.454], [-8.014, 3.259, 10.474], [-6.035, 2.534, 10.884], [-13.336, 2.541, 10.909], [-2.507, 2.563, 11.024], [-9.823, 2.527, 11.07], [-4.358, 1.27, 11.251], [-11.675, 1.258, 11.27], [-7.128, 0.715, 11.332], [-14.406, 0.729, 11.336], [-4.251, 3.802, 11.338], [-11.526, 3.801, 11.396], [-2.158, 1.3, 12.715], [-9.544, 1.225, 12.811], [-6.571, 3.218, 12.739], [-13.827, 3.332, 12.788], [-2.047, 3.838, 12.775], [-9.389, 3.759, 12.908], [-3.862, 0.001, 13.032], [-11.209, -0.045, 13.145], [-0.393, 5.103, 13.185], [-7.675, 4.996, 13.156], [-5.688, 0.628, 13.644], [-12.992, 0.738, 13.742], [-4.188, 3.256, 14.118], [-11.487, 3.315, 14.43], [-2.251, 2.544, 14.486], [-9.472, 2.456, 14.616], [-6.013, 2.425, 14.6], [-13.459, 2.545, 14.68], [-0.582, 1.324, 14.808], [-7.806, 1.173, 14.791], [-3.22, 0.682, 14.887], [-10.508, 0.669, 15.129], [-0.56, 3.833, 14.934], [-7.671, 3.676, 14.94], [-7.426, 3.587, 16.898], [-7.42, 6.117, 16.849], [-9.509, 4.99, 16.909], [-11.518, 3.72, 16.749], [-9.46, 7.57, 17.256], [-11.473, 6.305, 16.834], [-13.502, 5.163, 17.138], [-15.599, 4.018, 16.899], [-13.453, 7.706, 17.26], [-15.554, 6.596, 16.939], [-17.805, 5.64, 16.77], [-19.844, 4.485, 17.115], [-17.841, 8.157, 17.099], [-19.904, 7.016, 17.174], [-6.696, 4.852, 18.894], [-6.768, 7.389, 18.934], [-8.796, 6.197, 18.995], [-10.888, 5.091, 18.847], [-8.78, 3.746, 19.014], [-10.953, 7.666, 18.976], [-12.938, 6.476, 19.078], [-15.052, 5.428, 18.941], [-12.939, 3.995, 19.05], [-15.07, 7.991, 18.973], [-17.104, 6.873, 18.897], [-19.158, 5.824, 19.038], [-17.109, 4.382, 18.893], [-19.224, 8.384, 19.066], [-7.337, 3.404, 21.009], [-7.337, 5.946, 21.009], [-9.425, 4.856, 21.009], [-11.512, 3.767, 21.009], [-9.425, 7.399, 21.009], [-11.512, 6.309, 21.009], [-13.6, 5.22, 21.009], [-15.688, 4.13, 21.009], [-13.6, 7.762, 21.009], [-15.688, 6.672, 21.009], [-17.776, 5.583, 21.009], [-19.864, 4.493, 21.009], [-17.776, 8.125, 21.009], [-19.864, 7.036, 21.009], [-6.641, 4.614, 23.013], [-6.641, 7.157, 23.013], [-8.729, 6.067, 23.013], [-10.816, 4.978, 23.013], [-8.729, 3.525, 23.013], [-10.816, 7.52, 23.013], [-12.904, 6.43, 23.013], [-14.992, 5.341, 23.013], [-12.904, 3.888, 23.013], [-14.992, 7.883, 23.013], [-17.08, 6.793, 23.013], [-19.168, 5.704, 23.013], [-17.08, 4.251, 23.013], [-19.168, 8.246, 23.013]]}, "run_times": ["search of a film's placings with PET-MAD (128 atoms): 133 s on 16 vCPUs (AMD EPYC).", "r²SCAN+rVV10 relaxation of a slab (128 atoms): 949 s on 60 vCPUs (Intel Xeon).", "r²SCAN+rVV10 relaxation of a slab, 4 runs (56 to 72 atoms): 71 to 1,598 s each on 16 vCPUs (AMD EPYC, Intel Xeon).", "r²SCAN+rVV10 levels of a slab (128 atoms): 172 s on 60 vCPUs (Intel Xeon)."]}